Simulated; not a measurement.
{"formula": "Ti3Sb", "space_group": "Pm-3n", "property": "shifts of the vibrations at Γ with pressure", "method": {"name": "harmonic modes at Γ, from force constants by displacements in r²SCAN, in cells with 2% less and more volume, with the shape and atoms relaxed, in the same magnetic order", "program": "The DFT code, with our own scripts for the modes and their slopes", "known_error": "In our only test on a metal, Sb, the slope was nearly twice the measured one, while in 14 insulators without moments, half of 62 measured slopes, all under 10 cm⁻¹ per GPa, were met within 0.4."}, "notes": ["A Grüneisen parameter is −d ln ν/d ln V, and a slope is that times the frequency over the bulk modulus, both at zero pressure and 0 K.", "In our tests, two codes' Grüneisen parameters differed by up to 0.15 for lines above 170 cm⁻¹, and mostly by up to 0.4 for those from 90 to 150, and none under 90 was compared. For a line near 90 cm⁻¹ that pressure softens fast, they were −5.9 and −4.4.", "In our tests on 20 non-magnetic metals in r²SCAN, 1.5 times the k-points along each axis changed the highest line's Grüneisen parameter by 3% or less in 18, and by 10 and 14% in the other two.", "The k-points can move a metal's low modes far: in our tests a denser mesh raised one by half in one metal, and made a large imaginary one real in another.", "The values leave out spin–orbit coupling.", "The remaining notes are on the crystal's structure and ground state.", "r²SCAN can give a metal moments that are too large, or that the real one lacks, and can choose the wrong order."], "caution": "Some of these results are doubtful; see the notes after them.", "structure": {"cell": {"a": 5.227}, "sites": [["Ti", "6c", 0.25, 0, 0.5], ["Sb", "2a", 0, 0, 0]], "relaxed_in": "r²SCAN", "starting_structure": "a measured one from the Crystallography Open Database"}, "values": {"highest_mode_slope_cm-1_per_GPa": 2.5, "highest_mode_gruneisen_parameter": 1.07, "least_gruneisen_parameter_of_modes_from_50_cm-1": 1.07, "modes": [{"frequency_cm-1": 101, "symmetry": "T2u", "allowed_in": "neither Raman nor infrared", "gruneisen_parameter": 1.5, "slope_cm-1_per_GPa": 1.3, "kinetic_energy_and_motion": "Sb 78%, Ti 22%"}, {"frequency_cm-1": 170, "symmetry": "T1u", "allowed_in": "infrared", "gruneisen_parameter": 1.38, "slope_cm-1_per_GPa": 1.9, "kinetic_energy_and_motion": "Ti 78%, Sb 22%"}, {"frequency_cm-1": 180, "symmetry": "T1g", "allowed_in": "neither Raman nor infrared", "gruneisen_parameter": 1.33, "slope_cm-1_per_GPa": 2.0, "kinetic_energy_and_motion": "Ti 100%"}, {"frequency_cm-1": 193, "symmetry": "T2g", "allowed_in": "Raman", "gruneisen_parameter": 1.25, "slope_cm-1_per_GPa": 2.0, "kinetic_energy_and_motion": "Ti 100%"}, {"frequency_cm-1": 207, "symmetry": "T1u", "allowed_in": "infrared", "gruneisen_parameter": 1.73, "slope_cm-1_per_GPa": 3.0, "kinetic_energy_and_motion": "Ti 68%, Sb 32%; stretches Ti–Sb"}, {"frequency_cm-1": 225, "symmetry": "T2u", "allowed_in": "neither Raman nor infrared", "gruneisen_parameter": 2.11, "slope_cm-1_per_GPa": 3.9, "kinetic_energy_and_motion": "Ti 78%, Sb 22%; stretches Ti–Sb"}, {"frequency_cm-1": 252, "symmetry": "Eg", "allowed_in": "Raman", "gruneisen_parameter": 2.2, "slope_cm-1_per_GPa": 4.6, "kinetic_energy_and_motion": "Ti 100%"}, {"frequency_cm-1": 277, "symmetry": "A2g", "allowed_in": "neither Raman nor infrared", "gruneisen_parameter": 1.07, "slope_cm-1_per_GPa": 2.5, "kinetic_energy_and_motion": "Ti 100%"}], "bulk_modulus_GPa": 121}, "ground_state": {"method": "r²SCAN", "program": "dft", "energy_above_hull_meV_per_atom": 0, "magnetic_order": "ferromagnetic"}, "notes_on_the_results": {"notes": ["If it's really a metal, free electrons largely hide the infrared lines.", "A separate calculation of its harmonic spectrum, by frozen waves, found no imaginary mode at its own wavevectors.", "The remaining notes are on the crystal's structure and ground state.", "Learned potentials relaxed some other structures of this formula and put them higher, and DFT didn't calculate them, so one may still be lower."]}, "run_times": {"this_property": ["r²SCAN relaxation in a fixed cell, 3 runs (8 atoms, 686 k-points, spin-polarised, 1 step): 8 to 10 s each on 16 vCPUs (AMD EPYC), summing to 26 s.", "r²SCAN finite-difference Γ-point phonons with their ground state, 3 runs (8 atoms, 686 k-points, spin-polarised): 78 s to 2.2 min each on 16 vCPUs (AMD EPYC), summing to 5.6 min.", "Together these used 96 vCPU-minutes."]}}